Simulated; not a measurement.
{"what": "The passage of one Co atom through monolayer h-BN with a Stone–Wales defect.", "series": ["Metals through monolayer h-BN with a Stone–Wales defect (the metal changes)", "Co through openings in monolayer h-BN (the opening changes)", "Co through sheets with a Stone–Wales defect (the sheet changes)"], "method": "Plane-wave PAW DFT in our DFT code, with a smooth cutoff about 510 eV, Gaussian smearing of 0.01 eV, a dipole correction and a search for lower electronic states at each minimum and top. Structures, and every value that names no other method, are from r²SCAN+rVV10 on Γ alone, at its own lattice constant. The values of HSE06+rVV10, rev-vdW-DF2, RPBE are single points at those structures, and not their own minima or saddles. HSE06's rVV10 has our DFT code's own fitted damping. RPBE has no dispersion. The periodic cell is neutral, with one guest, and the sheet free-standing, with no substrate, metal film or field. Energies are static, with no zero-point or thermal terms, and with collinear spin and no spin–orbit coupling.", "search": "The learned potential PET-MAD-S 1.6 proposed the structures: it dropped the atom on up to ten spots of each face (or of one, where they're alike) and put it at 16 random places in the sheet, all within 2.5 Å of the defect's middle, and relaxed 15 ways through, of which 3 had their minima relaxed in DFT. The minima and tops given here were then relaxed in r²SCAN+rVV10, with every atom free and the cell fixed, the tops by a climbing elastic band. The atom was also dropped into the widest channel in r²SCAN+rVV10 itself. The path is the lowest over all those hops, which may be joined through copies by symmetry. Hops that looked far lower than the highest weren't climbed. No path was tried on which the atom stays behind in place of one of the sheet's, so a lower route may exist.", "lab_check": "The barriers are unchecked, as we found no measured one for a metal's passage through a known opening. Against related measurements, mostly on supported sheets or bulk crystals, r²SCAN+rVV10 missed two of our marks. Taking a top under the free atom's energy plus 0.3 eV as passable, it gave 4 of 5 reported outcomes (3 of them inferred with DFT's help), but not the only one that was blocked, Au at bilayer silica. For K on graphene it gave a binding 46% (0.46 eV) stronger, and a height just over 7% lower, than those on graphite, against marks of 25% and 7%. It met our marks on 6 bond lengths in graphene's holes (1.2% off on average; 4 are EXAFS fits of N-doped carbon powders) and on adatoms' sites and magnetism (5 of 6 right, but not Co's site).", "known_errors": "The search can miss a lower path or minimum. A second one, with other random starts and twice the effort, moved 5 of 58 random cases' barriers by over 0.1 eV: one down by 0.4 eV (53%), and four up by 8 to 14%. Another learned potential led DFT to a barrier over 0.1 eV lower in 2 of 27 (by 4 to 5%), and to such a deeper minimum in 1 of 28 (by 7% of its binding). Cells about twice as large moved 10 barriers by 0.05 eV on average (1.5% of their mean, but 45% of the smallest), and their binding energies by up to 7%, though the cases that depend most on the k-mesh weren't among them. In 4 cases VASP, on the same structures, differed by up to 0.02 eV in the barrier (at most 8%) and up to 0.13 eV in the binding energy (29% of that one).", "definitions": "A minimum counts if the guest has pulled none of the sheet's atoms from its place and lies within 3.3 Å of the defect's axis, or else only where no other was found. A landing is the lowest such one that an atom dropped from that side relaxed into, which can lie within the sheet, or at which the proposed paths stopped at over 0.5 Å from the middle on that side, if the way from there has the same top. A barrier is the path's top over that landing, so it leaves out the energy to get away again afterwards. The binding energy is the free atom's and the empty sheet's, less that of the deepest minimum that counts, which needn't lie on the path. A height is over the sheet's middle plane, as that lies about the atom. The solid metal is hcp Co.", "empty_sheet": {"cell": "B36N36", "unstrained_lattice_constant_A": 2.499, "faces_are_alike": false, "widest_straight_channel_radius_to_the_nuclei_A": 1.52, "buckling_A": 1.64, "cell_moment_muB": {"r²SCAN+rVV10": 0.0, "HSE06+rVV10": 0.0, "rev-vdW-DF2": 0.0, "RPBE": 0.0}, "highest_filled_and_lowest_empty_level_from_the_upper_vacuum_eV": {"r²SCAN+rVV10": [-5.66, -1.74], "HSE06+rVV10": [-6.22, -1.52]}, "about": "This is the lowest form that was found from starts near the plain cut. One whose atoms have hopped to other sites could be lower.", "largest_move_as_the_opening_relaxed_A": 0.89}, "free_atom_moment_muB": {"r²SCAN+rVV10": 3.0, "HSE06+rVV10": 3.0, "rev-vdW-DF2": 3.0, "RPBE": 3.0}, "outcome": "In the atom's deepest minimum the rotated bond has turned back, so the defect is gone, which gains the sheet alone 7.2 eV in r²SCAN+rVV10. The lowest path that was found goes by way of that healed sheet, so its top is no barrier for passing through the defect, and neither that nor a binding energy is given.", "landing_from_above": {"height_A": 2.17, "nearest_neighbours_A": {"N": [2.12]}, "guest_hirshfeld_moment_muB": 2.88, "guest_bader_charge_e": 0.06, "sheet_bonds_opened": ["B–B from 1.69 to 2.54 Å", "N–N from 1.45 to 2.51 Å"], "sheet_bonds_made": ["B–N from 2.47 to 1.44 Å", "B–N from 2.64 to 1.47 Å"], "largest_move_of_a_sheet_atom_A": 1.04, "cell_moment_muB": {"r²SCAN+rVV10": 3.0, "HSE06+rVV10": 3.0, "rev-vdW-DF2": 3.0, "RPBE": 3.0}, "highest_filled_and_lowest_empty_level_from_the_upper_vacuum_eV": {"r²SCAN+rVV10": [-4.25, -2.27], "HSE06+rVV10": [-4.26, -1.97]}}, "landing_from_below": {"height_A": -1.81, "nearest_neighbours_A": {"B": [2.01, 2.18]}, "guest_hirshfeld_moment_muB": 2.6, "guest_bader_charge_e": 0.14, "largest_move_of_a_sheet_atom_A": 0.16, "cell_moment_muB": {"r²SCAN+rVV10": 3.0, "HSE06+rVV10": 3.0, "rev-vdW-DF2": 3.0, "RPBE": 3.0}, "highest_filled_and_lowest_empty_level_from_the_upper_vacuum_eV": {"r²SCAN+rVV10": [-3.85, -2.37], "HSE06+rVV10": [-3.9, -2.19]}}, "deepest_minimum": {"height_A": 1.84, "nearest_neighbours_A": {"B": [2.32, 2.35, 2.36], "N": [2.34, 2.34, 2.38]}, "guest_hirshfeld_moment_muB": 2.78, "guest_bader_charge_e": 0.12, "sheet_bonds_opened": ["B–B from 1.69 to 2.51 Å", "N–N from 1.45 to 2.50 Å"], "sheet_bonds_made": ["B–N from 2.47 to 1.45 Å", "B–N from 2.64 to 1.45 Å"], "largest_move_of_a_sheet_atom_A": 1.06, "cell_moment_muB": {"r²SCAN+rVV10": 3.0, "HSE06+rVV10": 3.0, "rev-vdW-DF2": 3.0, "RPBE": 3.0}, "highest_filled_and_lowest_empty_level_from_the_upper_vacuum_eV": {"r²SCAN+rVV10": [-3.98, -2.12], "HSE06+rVV10": [-3.95, -1.97]}}, "top_of_the_path": {"height_A": -2.25, "nearest_neighbours_A": {"N": [1.91]}, "guest_hirshfeld_moment_muB": 2.94, "guest_bader_charge_e": 0.23, "largest_move_of_a_sheet_atom_A": 1.68, "cell_moment_muB": {"r²SCAN+rVV10": 3.0, "HSE06+rVV10": 3.0, "rev-vdW-DF2": 3.0, "RPBE": 3.0}, "highest_filled_and_lowest_empty_level_from_the_upper_vacuum_eV": {"r²SCAN+rVV10": [-3.58, -2.49], "HSE06+rVV10": [-3.63, -2.21]}, "energy_of_bending_the_sheet_alone_eV": 0.63}, "path": {"about": "From above to below, in r²SCAN+rVV10. Energies count from the landing from above, and the images' include the smearing's entropy.", "steps": [{"minimum_eV": 0.0, "height_A": 2.17, "nearest_neighbours_A": {"N": [2.12]}}, {"hop": "climbed", "top_eV": 5.97, "images_height_A": [2.17, 1.99, 2.04, 1.65, 1.41, 0.94, 0.26, -0.41, -0.88], "images_eV": [0.0, -0.08, 0.04, 3.07, 5.97, 5.51, 5.32, 5.13, 4.71], "images_cell_moment_muB": [3.0, 3.0, 3.0, 3.0, 3.0, 1.0, 1.0, 3.0, 3.0], "its_dips_relaxed": [{"minimum_eV": -0.15, "height_A": 1.83, "nearest_neighbours_A": {"B": [2.34, 2.34, 2.34], "N": [2.35, 2.35, 2.35]}}]}, {"minimum_eV": 4.71, "height_A": -0.88, "nearest_neighbours_A": {"N": [1.83, 1.83, 2.0], "B": [2.0]}}, {"hop": "climbed", "top_eV": 5.8, "images_height_A": [-0.88, -0.95, -1.36, -1.74, -1.59, -2.11, -1.84, -2.18, -1.84], "images_eV": [4.71, 4.86, 5.8, 5.46, 5.53, 0.11, -0.15, 0.02, -0.15], "images_cell_moment_muB": [3.0, 3.0, 3.0, 3.0, 3.0, 3.0, 3.0, 3.0, 3.0], "its_dips_relaxed": [{"minimum_eV": 5.33, "height_A": -1.85, "nearest_neighbours_A": {"N": [1.76, 1.77]}}, {"minimum_eV": -0.15, "height_A": -1.83, "nearest_neighbours_A": {"B": [2.34, 2.34, 2.34], "N": [2.35, 2.35, 2.35]}}]}, {"minimum_eV": -0.15, "height_A": -1.84, "nearest_neighbours_A": {"B": [2.32, 2.35, 2.36], "N": [2.34, 2.34, 2.37]}}, {"hop": "climbed", "top_eV": 7.33, "images_height_A": [-1.84, -2.11, -1.8, -2.25, -2.09, -1.86, -1.87, -1.98, -1.81], "images_eV": [-0.15, 0.18, 5.37, 7.33, 6.8, 6.83, 6.79, 6.5, 6.39], "images_cell_moment_muB": [3.0, 3.0, 1.0, 3.0, 3.0, 3.0, 3.0, 3.0, 3.0]}, {"minimum_eV": 6.39, "height_A": -1.81, "nearest_neighbours_A": {"B": [2.01, 2.18]}}], "crosses_this_far_from_the_axis_A": 0.4, "higher_paths_tops_eV": [8.89]}, "structures": {"about": "Cartesian positions in Å, from r²SCAN+rVV10, of the guest and of 24 of the sheet's atoms about its way.", "cell": [[14.996, 0.0, 0.0], [-7.498, 12.987, 0.0], [0.0, 0.0, 14.0]], "empty": ["B -0.38 -0.44 -0.41", "N 0.29 0.62 0.12", "B -1.72 2.45 0.18", "N -0.36 1.90 0.38", "N -1.79 3.93 0.28", "B 0.43 -1.92 -0.59", "N 1.75 -2.51 -0.36", "B 1.76 0.66 0.34", "N 2.94 -0.26 0.14", "B 0.75 2.72 0.72", "N 1.98 1.99 0.79", "B -0.60 4.75 0.47", "N 0.67 4.13 0.76", "B 2.96 -1.73 -0.09", "B 4.28 0.40 0.23", "B 3.22 2.64 0.67", "N -4.33 -0.40 -0.32", "N -3.21 -2.63 -0.62", "B -3.01 0.27 -0.32", "N -1.82 -0.55 -0.58", "N -2.97 1.72 -0.06", "B -0.67 -4.13 -0.63", "B -1.95 -1.98 -0.74", "N -0.71 -2.74 -0.86"], "landing_from_above": ["Co 0.63 -0.36 2.25", "B -0.64 0.37 0.07", "N 0.62 -0.36 0.13", "B -1.88 2.53 0.00", "N -0.63 1.81 0.02", "N -1.88 3.97 -0.01", "B 0.62 -1.83 0.07", "N 1.88 -2.53 0.02", "B 1.89 0.37 0.07", "N 3.13 -0.36 0.02", "B 0.62 2.53 0.01", "N 1.88 1.81 0.02", "B -0.63 4.69 -0.01", "N 0.62 3.97 -0.01", "B 3.13 -1.81 0.01", "B 4.38 0.36 0.00", "B 3.13 2.53 0.00", "N -4.38 -0.36 -0.01", "N -3.13 -2.53 0.00", "B -3.13 0.36 0.00", "N -1.88 -0.36 0.02", "N -3.13 1.80 0.00", "B -0.63 -3.97 0.00", "B -1.88 -1.81 0.02", "N -0.63 -2.53 0.02"], "landing_from_below": ["Co 1.16 -0.11 -1.79", "B -0.40 -0.37 -0.55", "N 0.25 0.59 0.25", "B -1.73 2.44 0.23", "N -0.38 1.88 0.49", "N -1.80 3.92 0.32", "B 0.49 -1.90 -0.75", "N 1.77 -2.53 -0.34", "B 1.74 0.64 0.38", "N 2.93 -0.28 0.12", "B 0.74 2.71 0.75", "N 1.97 1.98 0.79", "B -0.60 4.74 0.48", "N 0.67 4.12 0.75", "B 2.98 -1.75 -0.08", "B 4.28 0.40 0.18", "B 3.22 2.63 0.62", "N -4.34 -0.40 -0.34", "N -3.20 -2.62 -0.61", "B -3.02 0.27 -0.35", "N -1.84 -0.53 -0.65", "N -2.98 1.71 -0.05", "B -0.66 -4.10 -0.58", "B -1.95 -1.96 -0.77", "N -0.70 -2.71 -0.86"], "deepest_minimum": ["Co 0.63 1.12 1.80", "B -0.64 0.35 -0.03", "N 0.62 -0.36 -0.05", "B -1.88 2.53 -0.01", "N -0.63 1.80 -0.05", "N -1.88 3.97 -0.01", "B 0.62 -1.82 -0.02", "N 1.88 -2.53 -0.01", "B 1.89 0.35 -0.03", "N 3.13 -0.37 -0.04", "B 0.62 2.54 -0.03", "N 1.88 1.80 -0.05", "B -0.63 4.70 -0.01", "N 0.62 3.98 -0.04", "B 3.13 -1.81 -0.01", "B 4.38 0.36 -0.01", "B 3.13 2.53 -0.01", "N -4.38 -0.36 0.00", "N -3.13 -2.53 0.00", "B -3.13 0.36 -0.01", "N -1.88 -0.37 -0.04", "N -3.13 1.80 -0.01", "B -0.63 -3.97 0.01", "B -1.88 -1.81 -0.01", "N -0.63 -2.53 -0.01"], "top_of_the_path": ["Co -0.40 0.49 -2.49", "B -0.36 -0.47 0.15", "N 0.31 0.38 -0.72", "B -1.78 2.48 -0.41", "N -0.46 1.93 -0.81", "N -1.82 3.95 -0.34", "B 0.46 -1.90 0.49", "N 1.77 -2.50 0.26", "B 1.80 0.59 -0.61", "N 2.97 -0.29 -0.33", "B 0.72 2.71 -0.74", "N 1.97 1.99 -0.76", "B -0.61 4.75 -0.37", "N 0.67 4.11 -0.54", "B 2.98 -1.74 -0.04", "B 4.30 0.39 -0.29", "B 3.20 2.63 -0.51", "N -4.32 -0.39 0.22", "N -3.19 -2.60 0.62", "B -3.01 0.28 0.14", "N -1.80 -0.52 0.41", "N -3.00 1.73 -0.14", "B -0.65 -4.10 0.66", "B -1.93 -1.94 0.68", "N -0.69 -2.69 0.83"]}, "run_times": ["relaxation with r²SCAN+rVV10 in our DFT code (2 atoms): 4 s on 8 vCPUs (AMD EPYC).", "starting structures, relaxed by the learned potential PET-MAD-S 1.6 (72 atoms): 128 s on 4 vCPUs (AMD EPYC).", "r²SCAN+rVV10 relaxations in our DFT code, with searches for lower electronic states, 27 runs (72 to 73 atoms): 30 to 958 s each on 16 vCPUs (AMD EPYC, Intel Xeon).", "a search for resting places and paths, by the learned potential PET-MAD-S 1.6 (73 atoms): 1,824 s on 8 vCPUs (Intel Xeon).", "r²SCAN+rVV10 climbing elastic band in our DFT code, with a search for lower electronic states at its top, 10 runs (73 atoms): 986 to 3,324 s each on 16 vCPUs (AMD EPYC).", "single points in our DFT code, with searches for lower electronic states, by r²SCAN+rVV10, rev-vdW-DF2, RPBE, 6 runs (1 to 73 atoms): 46 to 552 s each on 16 vCPUs (AMD EPYC).", "HSE06+rVV10 single point in our DFT code, started from r²SCAN+rVV10's, with searches for lower electronic states, 6 runs (1 to 73 atoms): 19 to 48 s each on one H200.", "single points in our DFT code, with searches for lower electronic states, by r²SCAN+rVV10 (72 atoms): 33 s on 16 vCPUs (AMD EPYC).", "r²SCAN+rVV10 relaxation of the solid metal in our DFT code (2 atoms): 12 s on 8 vCPUs (AMD EPYC)."]}